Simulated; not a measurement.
{"formula": "C28H28CuN14", "space_group": "P-1", "property": "magnetic ordering temperature, exchange couplings and magnons", "method": {"name": "r²SCAN+rVV10 fit to collinear orders' energies, with a classical Monte Carlo", "program": "The DFT code and UppASD 6.0.2", "known_error": "Our tests had too few crystals with such spins to give its error."}, "notes": ["These values belong to the calculated collinear order, which may well not be the real one, and another order would have others.", "The couplings are from the energies of collinear orders, with the relaxed crystal held. 12 runs were made, in cells of up to 142 atoms. The k-meshes have 8 to 12 points.", "The remaining notes are on the crystal's structure and ground state.", "r²SCAN makes azides too stable beside N₂. So an azide can seem stable though the real one would release energy by giving off N₂.", "Without a U, the gap in r²SCAN+rVV10 of a compound with moments on an open d shell can be several times too narrow.", "r²SCAN+rVV10 can choose the wrong magnetic order, or give one to a crystal that really has none."], "caution": "Some of these results are doubtful; see the notes after them.", "values": {"curie_temperature_K": null}, "structure": {"cell": {"a": 8.204, "b": 9.253, "c": 9.377, "alpha": 74.41, "beta": 89.72, "gamma": 74.95}, "sites": [["Cu", "1a", 0, 0, 0], ["C", "2i", 0.1152, 0.0582, 0.2814], ["C", "2i", 0.1308, 0.357, 0.4383], ["C", "2i", 0.1783, 0.8132, 0.2922], ["C", "2i", 0.1988, 0.9789, 0.417], ["C", "2i", 0.2125, 0.3904, 0.3082], ["C", "2i", 0.224, 0.3007, 0.5744], ["C", "2i", 0.2728, 0.7633, 0.9104], ["C", "2i", 0.3315, 0.6952, 0.5431], ["C", "2i", 0.3517, 0.9722, 0.897], ["C", "2i", 0.3871, 0.3699, 0.3123], ["C", "2i", 0.3982, 0.281, 0.5795], ["C", "2i", 0.4686, 0.4031, 0.1675], ["C", "2i", 0.4811, 0.3164, 0.4497], ["C", "2i", 0.4825, 0.8718, 0.8531], ["N", "2i", 0.0468, 0.2634, 0.936], ["N", "2i", 0.1044, 0.9533, 0.205], ["N", "2i", 0.1245, 0.357, 0.9065], ["N", "2i", 0.2003, 0.4516, 0.8741], ["N", "2i", 0.2225, 0.9031, 0.9325], ["N", "2i", 0.2368, 0.8238, 0.4222], ["N", "2i", 0.4301, 0.7404, 0.8618], ["H", "2i", 0.0052, 0.6253, 0.568], ["H", "2i", 0.064, 0.1815, 0.2328], ["H", "2i", 0.1407, 0.4322, 0.2015], ["H", "2i", 0.1616, 0.2723, 0.6765], ["H", "2i", 0.1885, 0.7046, 0.2659], ["H", "2i", 0.2007, 0.6783, 0.927], ["H", "2i", 0.2339, 0.0174, 0.5083], ["H", "2i", 0.2755, 0.7081, 0.646], ["H", "2i", 0.3111, 0.5883, 0.5269], ["H", "2i", 0.3416, 0.0875, 0.9068], ["H", "2i", 0.3695, 0.4585, 0.0777], ["H", "2i", 0.3945, 0.1188, 0.1823], ["H", "2i", 0.447, 0.5222, 0.8363], ["H", "2i", 0.47, 0.2389, 0.6863]], "relaxed_in": "r²SCAN+rVV10", "starting_structure": "a measured one from the Crystallography Open Database"}, "ground_state": {"method": "r²SCAN+rVV10", "program": "dft", "energy_above_hull_meV_per_atom": 245, "magnetic_order": "ferromagnetic", "kind_of_order_is_decided_in_this_method": false}, "notes_on_the_results": {"notes": ["The fit is too poor for any of the figures below to be given as a value. Such a misfit comes from couplings of more than two spins, from orbitals that are filled differently in different orders, or from longer couplings than could be fitted.", "They are fitted to E = −Σ J e·e over pairs of unit vectors, so a positive J favours parallel spins. There are 3 couplings, out to 9.4 Å, which take in those of longer bonds. Of the couplings, 1 is too small to tell from none, and taken as none. The fit misses the energies by 0.00 meV per spin, where those energies span 0.01 meV per spin. The spins are Cu 1.0 μB, by the orders' net moments.", "No coupling reaches 0.01 meV, so its spins are as good as free, and there are no values.", "The remaining notes are on the crystal's structure and ground state.", "The crystal's relaxation began in space group P1 with 71 atoms in the primitive cell, and ended within 0.03 Å of the higher symmetry of space group P-1.", "The magnetic order is undecided, since the lowest states are too close to rank with confidence. The spins lie 8.2 Å or more apart and hardly couple, so they would be paramagnetic at all but the lowest temperatures."]}, "run_times": {"this_property": ["r²SCAN+rVV10 single point, 12 runs (142 atoms, spin-polarised): from 39 s (9 k-points) to 79 s (12 k-points) on 16 vCPUs (AMD EPYC), summing to 11 min."]}}